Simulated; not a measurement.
{"formula": "La4Mg3Ag", "space_group": "P4/mmm", "property": "relaxed structure and formation energy", "method": {"name": "r²SCAN", "program": "dft", "known_error": "On alloys and other crystals with few anions or none in our tests, it missed measured formation enthalpies by 0.05 eV per atom and volumes by 1.5% on average. Its competing phases and elements may have used any of our builds. Put on one zero, their energies agreed within 0.13 meV per atom in nine of ten, but about one magnetic run in fifty ended in another state."}, "notes": ["A learned potential took the relaxation's first steps, and DFT finished it. No distortion of lower symmetry was looked for, except any that an order of spins or orbitals brings, so the crystal may be unstable against one.", "The hull is built from a list of measured and predicted phases of these elements, in the same method. Most of those were relaxed by a learned potential and then loosely by DFT, which in a few left the potential's cell as it was.", "In our tests the cohesive energies of 22 transition metals missed by 0.4 eV per atom on average, and a compound carries its elements' errors in proportion.", "The states at the Fermi level are averaged over about 0.1 eV.", "A label such as La1 counts that element's sites, in the structure's order.", "The formation energy is relative to double hcp La, hcp Mg and fcc Ag.", "Our list of phases has no other structure of this formula, so none was compared."], "caution": "Some of these results are doubtful; see the notes after them.", "values": {"formation_energy_eV_per_atom": -0.156, "energy_above_hull_meV_per_atom": 10, "cohesive_energy_eV_per_atom": 3.12, "band_gap_eV": 0.0, "states_at_fermi_level_per_eV_per_atom": 0.83, "unenhanced_sommerfeld_coefficient_mJ_per_K2_per_mol_of_atoms": 1.96, "density_g_per_cm3": 5.02, "volume_Å3_per_atom": 30.47, "magnetic_order": "ferrimagnetic", "kind_of_order_is_decided_in_this_method": false, "net_moment_μB_per_formula_unit": 0.05, "dimensions_of_bonding": 3, "is_polar": false, "nearest_neighbours_Å": {"La–Ag": 3.33, "La–Mg": 3.41}, "neighbours": {"La1": "8 Mg (4 at 3.41 and 4 at 3.44 Å) and 6 La (4 at 3.94, 1 at 4.01 and 1 at 4.03 Å)", "La2": "4 Ag at 3.33 Å, 4 Mg at 3.46 Å and 6 La (1 at 3.63, 4 at 3.94 and 1 at 4.01 Å)", "Mg1": "8 La at 3.44 Å", "Mg2": "8 La (4 at 3.41 and 4 at 3.46 Å)", "Ag": "8 La at 3.33 Å [cube]"}, "shortest_distances_of_other_pairs_Å": {"Mg–Ag": 3.86, "Mg–Mg": 3.94, "Ag–Ag": 3.94}, "lowest_mixture_of_other_formulas": [{"formula": "LaMg", "space_group": "Pm-3m", "share_of_atoms": 0.417, "formation_energy_eV_per_atom": -0.125, "structure_is_from": "the Materials Project"}, {"formula": "LaMgAg", "space_group": "P-62m", "share_of_atoms": 0.375, "formation_energy_eV_per_atom": -0.268, "structure_is_from": "the Materials Project"}, {"formula": "La4Mg", "space_group": "I4/mmm", "share_of_atoms": 0.208, "formation_energy_eV_per_atom": -0.065, "structure_is_from": "the Materials Project"}], "energy_above_that_mixture_meV_per_atom": 10}, "structure": {"cell": {"a": 3.944, "c": 15.671}, "sites": [["La", "2g", 0, 0, 0.1285], ["La", "2g", 0, 0, 0.3842], ["Mg", "1c", 0.5, 0.5, 0], ["Mg", "2h", 0.5, 0.5, 0.2537], ["Ag", "1d", 0.5, 0.5, 0.5]], "relaxed_in": "r²SCAN", "before_relaxation": {"source": "a calculated one from the Alexandria database", "space_group": "P4/mmm", "cell": {"a": 3.954, "c": 15.486}, "sites": [["La", "2g", 0, 0, 0.1281], ["La", "2g", 0, 0, 0.3819], ["Mg", "1c", 0.5, 0.5, 0], ["Mg", "2h", 0.5, 0.5, 0.2522], ["Ag", "1d", 0.5, 0.5, 0.5]]}}, "notes_on_the_results": {"notes": ["The relaxed crystal is itself among the listed phases, one from Alexandria.", "The magnetic order is undecided, since the lowest states are too close to rank with confidence. DFT often gives a metal weak moments that the real one lacks, so this one's may not be real."]}, "run_times": {"relaxation_and_ground_state": ["The learned potential PET-MAD, first guess at the structure, which DFT may not use (8 atoms): 13 s on 4 vCPUs (AMD EPYC).", "r²SCAN single point, 9 runs (8 atoms): from 10 s (32 k-points, spin-polarised) to 40 s (256 k-points, spin-polarised, light settings) on 4 vCPUs, summing to 3.5 min.", "r²SCAN single point, 4 runs (16 atoms, spin-polarised, light settings): from 14 s to 76 s (both of those: 100 k-points) on 16 vCPUs (Intel Xeon), summing to 2.8 min.", "r²SCAN relaxation, 2 runs (8 atoms, 196 k-points, spin-polarised): 14 s (4 steps) and 33 s (5 steps) on 16 vCPUs.", "r²SCAN single point with band energies (8 atoms, 392 k-points, bands at 111 k-points, spin-polarised): 43 s on 16 vCPUs (Intel Xeon).", "Together these used 84 vCPU-minutes."]}}